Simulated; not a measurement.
{"material": "amorphous Ta₅₉Sc₂₃Ti₁₃La₅ oxide", "family": "amorphous high-κ oxides", "design": {"base": "Ta", "second": "La", "second_percent": 5, "third": "Ti", "third_percent": 13, "fourth": "Sc", "fourth_percent": 23, "nitrogen": 0}, "nominal_atomic_percent": {"La": 1.58, "O": 68.3, "Sc": 7.29, "Ta": 18.7, "Ti": 4.12}, "method": "One cell of this glass, which learned potentials quenched from the melt and DFT then relaxed. One cell's values scatter about the glass's. Springs kept the hot anions from pairing. So fast a quench leaves more disorder than a real glass has, and the composition may really crystallise or unmix. VASP then calculated the cells in r²SCAN+rVV10 at one k-point, without spin. A learned potential proposes how the ions follow a strain or a field, and directions in which it slides are pinned. That can leave one cell's modulus a fifth too high. The moduli are Voigt's averages, an upper bound. Neighbours are counted within 1.32 times the cation's usual distance to its three nearest anions, and their means are over the cations. The mean bond length averages each kind of bond's median. The formation energy is from the elements' crystals and molecules, with no correction. The electrons' responses are plain r²SCAN's. The spectrum is of independent electrons on a finer mesh, with the empty bands raised by HSE06's shift. Tauc's line is fitted where α is 30,000 to 200,000 per cm, and no gap is given where it ends well below the cells' lowest transitions. The index is at 633 nm, from ε∞ in a finite field, with that spectrum's dispersion.", "check_against_measurements": {"summary": "Against measurements on dense films and bulk glasses of oxides and oxynitrides, this method's mean error, and its root-mean-square error in a change, were: density 1% low and 5% (45 cases); Young's modulus 18% low and 21% (29 cases); index 1% high and 3% (34 cases); dielectric constant κ 3% low and 37% (76 cases); Tauc gap 13% low and 23% (31 cases, and 1 with no value). Over amorphous materials of all sorts, they were 1% high and 2% for 50 bond lengths, and 1% high and 13% for 53 coordination numbers. No formation energy or thermal conductivity was compared.", "properties": {"density": {"bar": "met", "least_change_taken_as_resolved": "12%"}, "Young's modulus": {"bar": "missed, with an error in a change of 21% (23% among films), against a bar of 11% and 64% for predicting no change", "least_change_taken_as_resolved": "26%"}, "refractive index": {"bar": "missed, with an error in a change of 4.1% among films, against a bar of 3.5% and 19% for predicting no change", "least_change_taken_as_resolved": "7%"}, "dielectric constant κ": {"bar": "missed, with an error in a change of 37% (45% among films), against a bar of 15% and 90% for predicting no change", "least_change_taken_as_resolved": "57%"}, "Tauc gap": {"bar": "missed, with an error in a change of 23%, against a bar of 9% and 39% for predicting no change", "least_change_taken_as_resolved": "26%"}, "mean bond length": {"bar": "missed, with an error in a change of 2.7% among films, against a bar of 2% and 22% for predicting no change", "least_change_taken_as_resolved": "4%"}, "mean coordination number": {"bar": "missed, with an error in a change of 13% (15% among films), against a bar of 10% and 69% for predicting no change", "least_change_taken_as_resolved": "17%"}}}, "atoms_in_the_cell": {"La": 2, "O": 69, "Sc": 7, "Ta": 19, "Ti": 4}, "density_g_per_cm3": 6.555, "youngs_modulus_gpa": 102.572, "mean_coordination": 5.969, "mean_bond_length_angstrom": 2.053, "formation_energy_ev_per_atom": -3.237, "static_dielectric_constant": 21.225, "refractive_index": 2.107, "tauc_gap_ev": 4.618, "bulk_modulus_gpa": 65.619, "shear_modulus_gpa": 41.377, "electronic_dielectric_constant": 4.263, "hse06_gap_between_levels_at_gamma_ev": 4.511, "failures": [], "structure_from_the_learned_potential": {"cubic_cell_side_angstrom": 11.15, "positions_angstrom": {"La": [[4.931, 1.452, 11.054], [3.56, 0.199, 6.798]], "O": [[11.025, 9.895, 3.459], [7.752, 9.912, 8.017], [2.12, 8.679, 10.628], [4.522, 5.367, 6.476], [4.015, 3.632, 1.462], [7.999, 2.304, 9.799], [4.311, 8.219, 1.578], [8.959, 3.591, 2.565], [1.23, 6.753, 7.44], [0.185, 0.736, 2.07], [2.365, 1.723, 2.264], [3.974, 9.592, 8.632], [2.394, 10.074, 2.882], [5.279, 3.839, 3.991], [7.216, 5.86, 9.704], [1.426, 7.674, 2.201], [10.884, 6.482, 9.349], [5.495, 10.311, 6.569], [0.645, 2.22, 4.365], [4.167, 6.029, 2.79], [7.69, 1.478, 7.0], [2.766, 7.259, 4.866], [4.864, 5.835, 0.033], [9.91, 0.234, 8.313], [7.208, 2.063, 4.064], [10.962, 7.89, 5.257], [6.894, 7.872, 1.298], [5.619, 3.444, 9.421], [8.65, 4.45, 11.005], [1.107, 1.285, 6.996], [10.789, 9.426, 10.22], [7.971, 10.812, 3.931], [0.527, 4.056, 1.95], [6.811, 2.529, 1.219], [5.953, 7.537, 7.47], [4.972, 1.331, 2.666], [8.747, 7.848, 3.71], [6.027, 0.396, 9.104], [8.372, 6.969, 6.336], [8.618, 7.975, 9.995], [9.893, 11.116, 5.619], [10.495, 5.165, 5.791], [1.56, 10.096, 8.179], [10.311, 2.126, 0.001], [10.163, 6.418, 0.713], [3.436, 4.889, 9.078], [10.562, 8.961, 7.652], [9.083, 9.524, 1.398], [9.285, 4.857, 8.527], [10.69, 5.892, 3.416], [6.336, 10.732, 0.946], [2.756, 4.219, 4.472], [9.478, 2.682, 5.178], [3.045, 1.477, 4.651], [2.476, 2.966, 10.756], [1.101, 3.957, 7.491], [3.4, 0.932, 9.225], [6.173, 8.972, 10.042], [1.072, 0.413, 10.759], [5.724, 6.698, 4.746], [3.49, 10.616, 0.403], [3.757, 2.745, 7.04], [8.496, 10.732, 10.327], [6.764, 5.274, 2.145], [1.451, 10.462, 5.341], [7.783, 4.996, 4.816], [1.904, 5.715, 0.382], [6.675, 4.516, 7.36], [8.771, 0.961, 1.584]], "Sc": [[0.925, 8.144, 8.878], [1.39, 8.634, 4.287], [1.951, 2.89, 5.956], [6.935, 0.753, 2.431], [1.028, 2.238, 0.777], [10.588, 3.827, 3.881], [10.25, 11.104, 0.358]], "Ta": [[3.851, 2.678, 3.156], [6.646, 6.238, 6.295], [0.086, 10.898, 6.995], [3.282, 4.632, 10.956], [8.693, 2.736, 0.814], [5.771, 9.317, 8.15], [5.528, 6.593, 1.556], [2.745, 9.02, 1.293], [7.122, 3.986, 3.472], [7.813, 0.624, 8.753], [2.449, 10.664, 9.865], [7.416, 4.131, 9.118], [3.875, 5.829, 4.648], [9.233, 9.545, 3.223], [0.001, 5.375, 7.563], [0.46, 5.978, 1.748], [1.324, 0.582, 3.562], [9.178, 6.189, 10.175], [8.459, 1.223, 5.314]], "Ti": [[7.25, 9.339, 0.223], [4.554, 4.098, 7.862], [9.452, 9.415, 9.034], [9.698, 6.773, 4.969]]}}, "structure_relaxed_by_dft": {"cubic_cell_side_angstrom": 11.05, "positions_angstrom": {"La": [[4.948, 1.454, 10.982], [3.581, 0.186, 6.725]], "O": [[0.016, 9.992, 3.261], [7.74, 9.784, 7.988], [2.223, 8.589, 10.547], [4.478, 5.316, 6.348], [4.011, 3.561, 1.39], [7.773, 2.234, 9.89], [4.417, 8.251, 1.739], [8.96, 3.564, 2.547], [1.204, 6.7, 7.289], [0.063, 1.018, 2.082], [2.354, 1.666, 2.18], [3.956, 9.486, 8.53], [2.453, 10.027, 2.888], [5.216, 3.795, 3.952], [7.112, 5.866, 9.495], [1.455, 7.651, 2.148], [10.729, 6.454, 9.184], [5.541, 10.229, 6.5], [0.654, 2.218, 4.376], [4.011, 5.93, 2.669], [7.689, 1.555, 7.074], [2.615, 7.159, 4.785], [4.833, 5.876, 11.036], [9.844, 0.196, 8.232], [7.113, 1.996, 4.139], [10.447, 8.136, 4.806], [6.939, 7.727, 1.249], [5.463, 3.489, 9.415], [8.379, 4.437, 10.896], [1.137, 1.243, 6.966], [10.787, 9.264, 10.165], [7.911, 10.675, 3.987], [0.634, 4.056, 1.992], [6.769, 2.623, 1.52], [5.904, 7.443, 7.34], [4.924, 1.254, 2.653], [8.294, 7.721, 3.679], [6.004, 0.307, 9.028], [8.296, 6.843, 6.327], [8.555, 7.937, 9.991], [9.823, 10.921, 5.5], [10.384, 5.175, 5.655], [1.572, 9.982, 8.136], [10.245, 2.284, 10.975], [10.08, 6.288, 0.653], [3.361, 4.962, 8.894], [10.528, 8.845, 7.553], [9.06, 9.419, 1.675], [9.178, 4.727, 8.448], [10.538, 5.907, 3.324], [6.328, 10.634, 0.929], [2.685, 4.144, 4.395], [9.412, 2.648, 5.157], [3.006, 1.435, 4.596], [2.486, 2.956, 10.553], [1.03, 3.908, 7.44], [3.393, 0.928, 9.143], [6.132, 8.832, 9.976], [1.059, 0.378, 10.775], [5.609, 6.658, 4.612], [3.537, 10.559, 0.411], [3.735, 2.707, 6.97], [8.537, 10.588, 10.311], [6.674, 5.224, 2.116], [1.438, 10.286, 5.347], [7.733, 5.008, 4.665], [1.89, 5.676, 0.281], [6.566, 4.413, 7.273], [8.642, 0.935, 1.49]], "Sc": [[1.026, 8.007, 8.809], [1.315, 8.585, 4.183], [1.912, 2.844, 5.936], [6.877, 0.659, 2.498], [1.032, 2.292, 0.715], [10.535, 3.832, 3.857], [10.192, 10.874, 0.571]], "Ta": [[3.808, 2.63, 3.106], [6.527, 6.115, 6.156], [0.144, 10.731, 6.901], [3.302, 4.613, 10.77], [8.65, 2.709, 0.809], [5.757, 9.207, 8.088], [5.48, 6.564, 1.549], [2.827, 8.977, 1.329], [7.043, 3.86, 3.343], [7.809, 0.577, 8.749], [2.434, 10.574, 9.81], [7.306, 4.079, 9.06], [3.772, 5.768, 4.533], [9.247, 9.369, 3.535], [10.988, 5.336, 7.442], [0.5, 5.95, 1.705], [1.278, 0.61, 3.488], [9.046, 6.132, 10.064], [8.387, 1.206, 5.356]], "Ti": [[7.244, 9.213, 0.24], [4.496, 4.085, 7.767], [9.459, 9.293, 8.973], [9.328, 6.673, 4.786]]}}, "run_times": ["melt and quench on the learned potential PET-MAD-S 1.6 (with VASP's single points, to correct its pressure), 6 runs (98 to 101 atoms): 7,639 to 9,017 s each on 4 vCPUs (AMD EPYC, Intel Xeon).", "r²SCAN+rVV10 relaxation in VASP, 6 runs (98 to 101 atoms): 334 to 2,872 s each on 16 vCPUs (AMD EPYC, Intel Xeon).", "r²SCAN response to a field in VASP, 4 runs (98 to 101 atoms): 1,508 to 5,208 s each on 16 vCPUs (AMD EPYC, Intel Xeon).", "r²SCAN+rVV10 force constants in VASP, 4 runs (98 to 101 atoms): 597 to 825 s each on 16 vCPUs (AMD EPYC, Intel Xeon).", "r²SCAN+rVV10 elastic constants in VASP, 6 runs (98 to 101 atoms): 1,102 to 2,234 s each on 16 vCPUs (AMD EPYC, Intel Xeon).", "HSE06 levels in VASP, 4 runs (98 to 101 atoms): 223 to 438 s each on 16 vCPUs (AMD EPYC, Intel Xeon).", "r²SCAN optical spectrum in VASP, 4 runs (98 to 101 atoms): 1,031 to 1,161 s each on 16 vCPUs (AMD EPYC).", "r²SCAN response to a field in VASP (again, by damped steps, as the Born charges had missed their sum rule) (101 atoms): 2,046 s on 16 vCPUs (Intel Xeon)."]}